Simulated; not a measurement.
{"formula": "Sr2NbN3", "space_group": "C2/c", "property": "point defect", "of": {"defect": "interstitial H"}, "method": {"name": "DD-RSH-CAM supercell at one k-point, with the atoms held where r²SCAN left them after a search in PBEsol, and corrected for its size", "program": "VASP 6.6.1, with our DFT code for the band gap and the permittivities, and pydefect 0.10.1 for the correction", "known_error": "Hydrogen's levels were 0.13 eV from measured ones on average in eight semiconductors, though in wide gaps it came out deep where a shallow state is also seen."}, "notes": ["Charges from +1 to −1 were calculated, in a supercell of 72 atoms whose images lie 10.6 Å apart. There, at one mean-value k-point, away from Γ, VASP relaxed eleven defect structures with PBEsol, and then, with r²SCAN, the best at each charge that the defect held. A relaxation stops, often at its first step in the second functional, once it is predicted to gain under 4 meV more in the first or 8 meV in the second, and that gain is counted. One that runs out of steps may have up to 50 meV left. The size correction (after Kumagai and Oba) uses a static permittivity of 13.2 to 16.3 by axis.", "VASP then ran DD-RSH-CAM on four of the defect's structures and on the perfect cell, with the atoms held. Those are the states that were stable in r²SCAN or might become so, and the hybrid hasn't tested any other charge. The valence-band top is the perfect cell's highest level, moved by r²SCAN's step from its k-point to the true top, and the gap of 3.9 eV is DD-RSH-CAM's by our DFT code. DD-RSH-CAM's share of exact exchange falls from 100% at short range to 18% at long range, which is the inverse of the crystal's electronic permittivity, and is half way between at 0.4 Å. Where a band edge is made of d levels whose shell isn't full, DD-RSH-CAM's gap can be far too wide: by 1 to 3 eV in the monoxides from MnO to NiO (Liu et al., 2020, J. Phys.: Condens. Matter 32, 015502). In our tests it is 0.7 eV too wide in TiO₂, whose shell is empty, and in LiCoO₂, whose cobalt has no moment, it is 6.5 eV where HSE06 gives 4.2.", "Only its likeliest places were calculated, so a lower one may have been missed. Only the nearest neighbours are listed, so longer bonds may be left out.", "The remaining notes are on the crystal's structure and ground state.", "The gap in r²SCAN is typically 20 to 30% too narrow, by our tests."], "caution": "The crystal's structure or ground state is in some doubt; see the notes after the results.", "values": {"host_band_gap_eV": 3.88, "stable_charges": [1, -1], "transition_levels": [{"charges": "+1/-1", "above_valence_band_eV": 2.69, "below_conduction_band_eV": 1.19}]}, "structure": {"cell": {"a": 6.022, "b": 11.237, "c": 12.567, "beta": 92.53}, "sites": [["Sr", "8f", 0.2301, 0.1157, 0.4227], ["Sr", "8f", 0.2414, 0.2017, 0.8578], ["Nb", "8f", 0.2333, 0.4987, 0.3368], ["N", "4e", 0, 0.5874, 0.25], ["N", "4e", 0, 0.998, 0.25], ["N", "8f", 0.1669, 0.338, 0.3749], ["N", "8f", 0.2097, 0.0929, 0.0406]], "relaxed_in": "r²SCAN", "starting_structure": "a calculated one from the Materials Project"}, "ground_state": {"method": "r²SCAN", "program": "our DFT code", "energy_above_hull_meV_per_atom": 0, "magnetic_order": "none"}, "notes_on_the_results": {"notes": ["As the Fermi level rises through the gap, the defect's charge goes from +1 to −1. (+1/−1) lies 2.69 eV above the valence-band top and 1.19 eV below the conduction-band bottom. It takes more than one electron at once (negative U), and there the charge 0 lies 0.31 eV higher.", "Counting from the valence-band top, the study from r²SCAN's energies, in HSE06's gap of 3.4 eV, has (+1/−1) at 2.26 eV. That puts (+1/−1) 1.10 eV below HSE06's conduction-band bottom.", "At a charge of +1, it has 1 N at 1.02 Å. At a charge of −1, it has 2 Nb at 1.91 to 2.24 Å, 2 Sr at 2.15 to 2.31 Å and 1 N at 2.31 Å.", "The remaining notes are on the crystal's structure and ground state.", "Learned potentials relaxed some other structures of this formula and put them higher, and DFT didn't calculate them, so one may still be lower."]}, "run_times": {"this_property": ["Our DFT code, r²SCAN DFPT permittivity and Born charges with their ground state (24 atoms, 40 k-points, further k-points of its own for the field's response): 37 s on 16 vCPUs (AMD EPYC).", "Our DFT code, RPA@r²SCAN dielectric matrix at one q-point with its ground state (24 atoms, 3 k-points, 1,772 empty bands, 150 eV screening cutoff): 67 s on 16 vCPUs (AMD EPYC).", "Our DFT code, DD-RSH-CAM single point (24 atoms, 24 k-points): 4.0 min on 16 vCPUs (AMD EPYC).", "Our DFT code, DD-RSH-CAM's screened stand-in single point with band energies (24 atoms, 24 k-points, bands at 6 k-points): 5.7 min on 16 vCPUs (AMD EPYC).", "Our DFT code, r²SCAN single point (24 atoms, 24 k-points): 12 s on 4 vCPUs (AMD EPYC).", "Our DFT code, HSE06 single point with band energies (24 atoms, 24 k-points, bands at 6 k-points): 3.8 min on 16 vCPUs (AMD EPYC).", "Our DFT code, r²SCAN single point with band energies (24 atoms, 50 k-points, bands at 4 k-points): 10 s on 16 vCPUs (AMD EPYC).", "Our DFT code, r²SCAN DFPT Γ-point phonons, permittivity and Born charges with their ground state (24 atoms, 40 k-points, further k-points of its own for the field's response): 2.0 min on 16 vCPUs (AMD EPYC).", "pydefect, finite-size charge corrections, 19 runs: 2 to 5 s each on 4 vCPUs (AMD EPYC), summing to 54 s.", "Its runs, timed or not, include those on the perfect crystal, and the semilocal search for the defect's structures."]}}